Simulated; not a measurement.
{"formula": "Ba4In2N", "space_group": "I4_1/amd", "property": "plasma frequency and Fermi velocity", "method": {"name": "r²SCAN", "program": "The DFT code and BoltzTraP2 26.3.1", "known_error": "In our tests on 28 metals, its plasma frequencies missed the measured ones by 13% in the median and were mostly too high, most of all in the magnets Fe and FeSn, at 1.7 and 2.6 times the measured."}, "notes": ["BoltzTraP2 interpolated the bands from 741 irreducible k-points. The sums over the Fermi surface are at 300 K, without spin–orbit coupling. The plasma frequency is Drude's, unscreened. All electrons are taken to have one mean free path λ, which isn't calculated. Correlations that make electrons heavier are left out.", "These are the figures of the magnetic order that is given, and can change much with that order."], "caution": "The crystal's structure or ground state is in some doubt; see the notes after the results.", "values": {"plasma_frequency_eV": 1.6, "rms_fermi_velocity_1e5_m_per_s": 2.45, "resistivity_times_mean_free_path_1e-16_ohm_m2": 51.4, "lowest_plasma_frequency_eV": 0.72, "highest_plasma_frequency_eV": 1.89, "resistivity_times_mean_free_path_along_best_axis_1e-16_ohm_m2": 37.1, "resistivity_times_mean_free_path_along_worst_axis_1e-16_ohm_m2": 223, "spin_polarisation_of_current_percent": -51}, "structure": {"origin_choice": 2, "cell": {"a": 5.555, "c": 31.435}, "sites": [["Ba", "8e", 0, 0.25, 0.1332], ["Ba", "8e", 0, 0.25, 0.7919], ["In", "8e", 0, 0.25, 0.2838], ["N", "4a", 0, 0.75, 0.125]], "relaxed_in": "r²SCAN", "starting_structure": "a calculated one, made by putting other elements into a structure from the Materials Project or the Crystallography Open Database and relaxing it with the learned potential PET-OMat"}, "ground_state": {"method": "r²SCAN", "program": "dft", "energy_above_hull_meV_per_atom": 21, "magnetic_order": "ferromagnetic", "kind_of_order_is_decided_in_this_method": false}, "notes_on_the_results": {"notes": ["The plasma frequency is 1.89 eV in the ab plane and 0.72 along c, with a root mean square of 1.60.", "The resistivity times λ is 37.1 × 10⁻¹⁶ Ω m² in the ab plane and 223 along c, with a harmonic mean of 51.4.", "The mean plasma frequency is 0.79 eV for the majority spin and 1.39 eV for the minority spin, which add in squares. In these sums the two spins have 0.09 and 0.48 states per eV and atom, with root-mean-square velocities of 3.03 and 2.32 × 10⁵ m/s. With one relaxation time, the current's spin polarisation is 51%, in favour of the minority spin.", "The remaining notes are on the crystal's structure and ground state.", "The magnetic order is undecided, since a rougher run with opposed spins, which are slight within the atomic spheres, ended near or below parallel spins and wasn't followed up. DFT often gives a metal weak moments that the real one lacks, so this one's may not be real."]}, "run_times": {"this_property": ["r²SCAN single point with band energies, 9 runs (14 atoms, 243 k-points, spin-polarised): from 24 s (bands at 22 k-points) to 2.0 min (bands at 741 k-points) on 16 vCPUs (AMD EPYC), summing to 10 min.", "BoltzTraP2, band interpolation and Boltzmann transport, 5 runs (14 atoms, 17 bands): from 4 s (22 irreducible k-points) to 9 s (741 irreducible k-points) on 4 vCPUs (AMD EPYC), summing to 26 s.", "Together these used 2.7 vCPU-hours."]}}